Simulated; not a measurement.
{"formula": "LaYO3", "space_group": "Ibca", "property": "vacancy", "of": {"defect": "Y vacancy", "site": ["Y", "8e", 0, 0.25, 0.2779], "charge": 0}, "method": {"name": "r²SCAN supercell, relaxed in a fixed cell", "program": "dft", "known_error": "In 25 pure metals the vacancy's energy was 0.3 eV from the measured one on average and up to 1.1 eV off, and five vacancies other than O's in compounds with a gap were 0.2 to 1.1 eV too low; no alloy or metallic compound was checked, and of magnetic compounds only two oxides, whose O vacancies were 0.3 and 0.9 eV too high."}, "notes": ["It is in a supercell of 80 atoms that repeats every 11.0 Å.", "In the compound the chemical potential of Y is at most its element's, and wherever it is lower, the vacancy costs less by as much.", "Only the neutral defect was calculated, though in a crystal with a gap a charged one may cost less.", "An element's sites are numbered in the order in which the structure lists them.", "The remaining notes are on the crystal's structure and ground state.", "The gap in r²SCAN is typically 20 to 30% too narrow, by our tests."], "caution": "Some of these results are doubtful; see the notes after them.", "values": {"formation_energy_with_its_atom_put_in_its_element_eV": 12.68, "the_same_with_no_atom_moved_eV": 15.65, "element_as": "hcp Y (space group P6_3/mmc, ferromagnetic in r²SCAN, unlike the real metal; the moments lower that metal by about 40 meV per Y atom)", "change_of_net_moment_muB": 1.0}, "structure": {"cell": {"a": 10.971, "b": 10.992, "c": 11.023}, "sites": [["La", "8a", 0, 0, 0], ["La", "8d", 0.25, 0.2236, 0], ["Y", "8c", 0.2182, 0, 0.25], ["Y", "8e", 0, 0.25, 0.2779], ["O", "16f", 0.098, 0.142, 0.1342], ["O", "16f", 0.1308, 0.1037, 0.8497], ["O", "16f", 0.1404, 0.1262, 0.3907]], "relaxed_in": "r²SCAN", "starting_structure": "an ordered model of a disordered alloy, made by putting other elements into a structure from the Materials Project or the Crystallography Open Database and relaxing it with the learned potential PET-OMat"}, "ground_state": {"method": "r²SCAN", "program": "dft", "energy_above_hull_meV_per_atom": 32, "magnetic_order": "none"}, "notes_on_the_results": {"notes": ["Of the sites that DFT relaxed, the cheapest is Y2.", "Relaxing moves the nearest atoms: 6 O by between 0.32 Å inwards and 0.53 Å outwards. That counts only the distance from the site, and the whole move is up to 1.03 Å. The distances that shorten by 0.4 Å or more, to under 3.6 Å, are 1 O–O from 3.20 to 1.32 Å, 2 La–O from 4.35 to 3.37 Å, 2 O–O from 3.75 to 3.16 Å and 2 O–O from 3.82 to 3.38 Å.", "The crystal's gap in r²SCAN is 4.22 eV, and the vacancy leaves 1.0 empty states in it, about 1.0 eV above the valence band.", "Many real oxides, nitrides and halides trap a hole on one or two anions beside a cation's vacancy, and a functional without exact exchange tends to spread it. So such a vacancy's empty levels may lie much deeper in the gap, and nothing here shows that it is a shallow acceptor.", "A learned potential (PET-OMat) gave DFT its first guesses. It also pushed the atoms around this vacancy to look for other minima, and found seven low ones, of which DFT took the five lowest. One of those led DFT to the form that counts. Such a search can miss a still lower one. Eight further starting structures for DFT had a new bond between two of the vacancy's anions. Those gave no clearly lower form. Also relaxed: Y1 from a pushed guess, 0.36 eV higher (its largest move is O's 0.95 Å and its shortest new contact is O–O at 1.33 Å); Y2 from another pushed guess, 0.45 eV higher (its largest move is O's 2.50 Å and its shortest new contact is O–O at 1.33 Å); Y1 from another pushed guess, 0.61 eV higher (its largest move is O's 2.39 Å and its shortest new contact is O–O at 1.33 Å); Y2 from another pushed guess, 0.68 eV higher; Y1 from another pushed guess, 0.71 eV higher; Y1 from another pushed guess, 0.93 eV higher; Y1 from a starting structure with bonded anions, 1.03 eV higher; Y1 from a starting structure with bonded anions, 1.14 eV higher; Y2 from another pushed guess, 1.15 eV higher; Y2 from another pushed guess, 1.18 eV higher; Y2 from a starting structure with bonded anions, 1.28 eV higher; Y2 from the undistorted crystal, 1.52 eV higher; and 1 more.", "The remaining notes are on the crystal's structure and ground state.", "Another structure of this formula, one from the Materials Project in space group Pnma, lies 16 meV per atom below the crystal."]}, "run_times": {"this_property": ["The learned potential PET-OMat, relaxations of a supercell with a vacancy (79 atoms, 2 defect positions): 2.0 min on 16 vCPUs (AMD EPYC).", "r²SCAN relaxation in a fixed cell, 39 runs (4 k-points): from 29 s (80 atoms, 5 steps) to 2.4 min (79 atoms, spin-polarised, 11 steps) on 16 vCPUs (AMD EPYC), summing to 47 min.", "r²SCAN single point, 45 runs: from 22 s (40 atoms, 54 k-points) to 2.1 min (79 atoms, 3×3×3 k-mesh, spin-polarised) on 16 vCPUs (AMD EPYC), summing to 31 min.", "r²SCAN single point (40 atoms, 2×2×2 k-mesh): 19 s on 4 vCPUs (AMD EPYC).", "Together these used 21 vCPU-hours.", "Its runs, timed or not, include those on the perfect crystal, but not any shared ones behind its element's energy."]}}